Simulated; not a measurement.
{"step": "Ir(MeCp)* + O* → Ir* + cyclo[C(CH3)(O)CHCHCHCH]*", "abbreviations": {"MeCp": "methylcyclopentadienyl, C6H7"}, "face": "Ir(111)", "about": "Part of a network of reactions for the thermal atomic layer deposition of Ir on itself. The slab was cut from the crystal at rev-vdW-DF2's lattice (a = 3.859 Å), and is 11.1 Å thick, with its lowest 67% of atoms held. In rev-vdW-DF2's tests of this slab with Cl, CO and an adatom, a finer k-mesh than the energies' moved an energy of adsorption by up to 0.02 eV (1.0%), a wider cell (where the site was the same) by 0.05 eV (2.3%), and more held layers by 0.06 eV (2.9%), where the percentages are of those energies' mean size.", "method": "Plane-wave PAW DFT in our DFT code. rev-vdW-DF2 made the structures and vibrations, from starts that learned potentials proposed, and r²SCAN+rVV10, optB88-vdW and RPBE are single points on those structures. optB88-vdW is close kin to rev-vdW-DF2, so their agreement shows little, and RPBE has no dispersion, so it binds large fragments too weakly. A star marks what is adsorbed. Each fragment is alone in its cell on a clean face, where a film that grows is crowded and rough. Energies are electronic, with no zero-point energy unless they say so. The slab is Ir96, with its lowest 64 atoms held, in a cell of 1.03 nm² by 30 Å, with a dipole correction. Its k-mesh is 2×2 shifted for structures and 3×3 shifted for energies, which are extrapolated from a Gaussian smearing of 0.2 eV. Each energy had a search for lower electronic states. rev-vdW-DF2's also tested for a magnet, and the other methods have spin only where it found one. Wavenumbers are with the slab held still, so by the reduced mass the stretch of a bond to one of its atoms is too low, by up to about half where that atom is much the lighter. Reactants and products are each at their lowest found, and apart, from runs that aren't among those timed here. Atoms count as bonded within 1.22 times the sum of their covalent radii plus 0.1 Å, and hollows of different stacking aren't told apart.", "search": "The learned potential PET-MAD began 32 scans, and refined the lowest. Another learned potential climbed from 32 copies of the lowest tops. DFT tried 1 of the lowest paths, and a lower one may exist. Moves between sites and conformers are taken to be faster than the step. One calculator jumped between all these structures, which is the likely cause of any warning on its trajectory's energy.", "known_errors": ["Against 15 barriers of small molecules on Ru, Rh, Ir and NiAl, derived from measurements (three are those of functionals that match molecular beams, one of them RPBE), the mean absolute error was 0.41 eV (46% of the mean size) in rev-vdW-DF2, 0.50 (55%) in r²SCAN+rVV10, 0.35 (39%) in optB88-vdW and 0.16 (18%) in RPBE. On average rev-vdW-DF2 put the 7 from the gas 0.56 eV (77%) too low, the 5 splittings on the surface 0.29 eV (31%) too low and the 3 recombinations 0.28 eV (22%) too high. In rev-vdW-DF2, 29 differences between them of over 0.2 eV (0.87 on average) were 58% off, and 86% had the right sign. So rev-vdW-DF2 missed our pass mark (0.2 eV and 25%, with differences under 50% off and 85% right in sign). RPBE met it. Trends between faces are barely tested. No measured case had a halogen, a precursor or a large ligand, or was on Mo or a silicide.", "In all 26 whole reactions that were checked against tabulated enthalpies (of metal halides, carbonyls and RuO₄), all four methods put the way from the gaseous precursor to the film too far uphill, by a mean 1.6 to 1.9 eV a molecule (47% to 57% of the mean size). Their spread doesn't show this error, and how it's shared among the steps is unknown.", "A random 162 steps were searched again on PET-MAD alone, about three times as hard and from another seed. In rev-vdW-DF2 its top was over 0.1 eV lower (about 14% of a typical barrier) in 24, and that much higher in 11. Only 10 of the lower ones were converged saddles that lead to the products, and those were at most 0.5 eV lower.", "As a test of the program alone, VASP made r²SCAN+rVV10 single points on the same structures for 1099 steps of smaller fragments without spin. Its barriers differed from our DFT code's by a mean 0.004 eV (0.6% of their mean size), and by at most 0.03."], "outcome": "The top is a saddle that was converged on DFT's forces, with a negative curvature along its mode. DFT relaxations from its two sides gave the structures before and after it. Those could stop at 0.05 eV/Å, so either may be a shelf and no true minimum. It's the highest point of a path of several stages, not all of which DFT followed.", "top_above_the_reactants_eV": {"rev-vdW-DF2": 1.99, "r²SCAN+rVV10": 2.15, "optB88-vdW": 1.98, "RPBE": 2.55, "range": "0.57 eV, 26% of their mean size (0.17 eV without RPBE)"}, "reaction_energy_eV": {"rev-vdW-DF2": 1.09, "r²SCAN+rVV10": 1.16, "optB88-vdW": 1.14, "RPBE": 1.72, "range": "0.63 eV, 49% of their mean size (0.07 eV without RPBE)", "signs": "agree"}, "rates": {"about": "By transition-state theory, at kT/h over the highest in free energy of the top and the two sides, with no tunnelling, diffusion or count of equivalent paths. Where two fragments meet, a constant is per site, and is to be multiplied by both coverages. The adsorbate's atoms vibrate harmonically on a rigid slab, with imaginary modes and those under 50 cm⁻¹ raised to that, which understates the entropy of what is loosely bound.", "°C": [200, 300, 400], "forward": {"rev-vdW-DF2_zero_point_change_to_the_top_eV": -0.08, "rev-vdW-DF2_prefactor_over_the_top_at_300_°C_per_s": "2.9e+11", "log10_rate_constant_per_s": {"rev-vdW-DF2": [-8.9, -5.3, -2.8], "r²SCAN+rVV10": [-10.5, -6.7, -4.0], "optB88-vdW": [-8.7, -5.2, -2.7], "RPBE": [-14.9, -10.3, -7.0], "range": [6.2, 5.1, 4.3], "range_without_RPBE": [1.8, 1.5, 1.3]}}, "backward": {"rev-vdW-DF2_zero_point_change_to_the_top_eV": -0.09, "rev-vdW-DF2_prefactor_over_the_top_at_300_°C_per_s": "2.2e+13", "log10_rate_constant_per_s": {"rev-vdW-DF2": [4.6, 6.2, 7.3], "r²SCAN+rVV10": [3.7, 5.5, 6.7], "optB88-vdW": [5.3, 6.8, 7.8], "RPBE": [5.3, 6.8, 7.9], "range": [1.6, 1.3, 1.2], "range_without_RPBE": [1.6, 1.3, 1.1]}}}, "in_rev-vdW-DF2": {"apart": {"Ir(MeCp)*": "Ir to 3 Ir", "O*": "O to 3 Ir", "Ir*": "Ir to 3 Ir", "cyclo[C(CH3)(O)CHCHCHCH]*": "O to 1 Ir; C to 1 Ir (×4)"}, "along_the_path": {"before": {"eV_against_the_top_on_the_structures_mesh": -0.39, "parting_Ir1–C7_Å": 2.19, "forming_C6–O15_Å": 2.83, "bonded": "Ir to 3 Ir; C to 1 Ir (×2); O to 1 Ir"}, "top": {"eV_against_the_top_on_the_structures_mesh": 0.0, "parting_Ir1–C7_Å": 2.12, "forming_C6–O15_Å": 2.12, "bonded": "Ir to 3 Ir; C to 1 Ir (×2); O to 1 Ir"}, "after": {"eV_against_the_top_on_the_structures_mesh": -0.58, "parting_Ir1–C7_Å": 2.11, "forming_C6–O15_Å": 1.49, "bonded": "Ir to 3 Ir; C to 1 Ir (×2); O to 1 Ir"}}, "at_the_top": {"bonds_to_the_slab_Å": {"Ir1–Ir(s)": [2.41, 2.64, 3.02], "C11–Ir(s)": [2.16], "C13–Ir(s)": [2.21], "O15–Ir(s)": [1.96]}, "own_bonds_Å": {"C2–C6": 1.48, "Ir1–C7": 2.12, "C6–C7": 1.47, "Ir1–C9": 2.24, "C7–C9": 1.44, "C9–C11": 1.51, "C6–C13": 1.46, "C11–C13": 1.52, "Ir1–O15": 2.02}, "bader_charge_e": -0.29, "bader_charges_e": {"Ir1": 0.4, "C2": 0.04, "C6": 0.08, "C7": -0.11, "C9": -0.07, "C11": -0.1, "C13": -0.11, "O15": -0.74}, "work_function_eV": {"clean": 5.75, "with_it": 4.4}, "d_band_centre_of_the_bonded_atoms_when_clean_eV": -2.13, "largest_move_of_a_slab_atom_Å": 0.13, "wavenumbers_cm-1": "270i 55 79 121 143 147 173 187 226 275 314 357 416 449 460 567 596 616 748 780 789 827 872 898 911 946 971 981 1025 1141 1175 1205 1247 1297 1336 1365 1409 1426 2910 2912 2957 2976 3032 3038 3082", "structure_Å": "Ir1 0.00 0.00 2.05; C2 1.23 -3.30 3.83; H3 1.27 -4.16 3.13; H4 1.97 -3.49 4.63; H5 0.23 -3.25 4.28; C6 1.58 -2.05 3.13; C7 1.24 -0.70 3.62; H8 0.78 -0.54 4.60; C9 2.05 0.25 2.89; H10 2.22 1.28 3.23; C11 3.14 -0.49 2.15; H12 4.11 -0.30 2.64; C13 2.71 -1.94 2.21; H14 3.50 -2.67 2.44; O15 -0.22 -2.01 2.01; Ir(s) 1.09 -0.07 -0.11; Ir(s) -0.31 2.27 0.08; Ir(s) -1.74 -0.07 0.06; Ir(s) 3.75 -0.06 0.12; Ir(s) 2.45 -2.47 0.08; Ir(s) -0.33 -2.47 0.11"}}, "run_times": ["a search for a fragment's poses with the learned potential PET-MAD (110 atoms): 206 s on 16 vCPUs (AMD EPYC).", "a search for a step's saddles with the learned potential PET-MAD (111 atoms): 2,796 s on 16 vCPUs (AMD EPYC).", "rev-vdW-DF2 search for a saddle and its ends in our DFT code, with the learned potential PET-MAD choosing the steps (111 atoms): 1,017 s on 16 vCPUs (AMD EPYC).", "rev-vdW-DF2 relaxation of a slab in our DFT code (96 atoms): 58 s on 16 vCPUs (AMD EPYC).", "rev-vdW-DF2 single point on a slab in our DFT code, with a search for lower electronic states, 3 runs (96 to 111 atoms): 37 to 755 s each on 16 vCPUs (AMD EPYC).", "r²SCAN+rVV10 single point on a slab in our DFT code, with a search for lower electronic states, 2 runs (96 to 111 atoms): 276 to 401 s each on 16 vCPUs (AMD EPYC).", "optB88-vdW single point on a slab in our DFT code, with a search for lower electronic states, 2 runs (96 to 111 atoms): 70 to 123 s each on 16 vCPUs (AMD EPYC).", "RPBE single point on a slab in our DFT code, with a search for lower electronic states, 2 runs (96 to 111 atoms): 52 to 80 s each on 16 vCPUs (AMD EPYC).", "searches for saddles and their ends with a learned potential, and not DFT (111 atoms): 18 s on one shared H100.", "rev-vdW-DF2 force constants of an adsorbate by finite differences in our DFT code, 3 runs (111 atoms): 1,072 to 1,363 s each on 16 vCPUs (AMD EPYC)."]}